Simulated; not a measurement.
{"formula": "TaMoO4", "space_group": "Cmmm", "property": "shifts of the vibrations at Γ with pressure", "method": {"name": "harmonic modes at Γ, from force constants by displacements in r²SCAN+U, in cells with 2% less and more volume, with the shape and atoms relaxed, in the same magnetic order", "program": "The DFT code, with our own scripts for the modes and their slopes", "known_error": "We haven't tested a magnet's slopes against measurement, but in 14 insulators without moments, half of 62 measured slopes, all under 10 cm⁻¹ per GPa, were met within 0.4."}, "notes": ["A Grüneisen parameter is −d ln ν/d ln V, and a slope is that times the frequency over the bulk modulus, both at zero pressure and 0 K.", "A line whose frequency is imaginary or zero is given no shift.", "In our tests, two codes' Grüneisen parameters differed by up to 0.15 for lines above 170 cm⁻¹, and mostly by up to 0.4 for those from 90 to 150, and none under 90 was compared. For a line near 90 cm⁻¹ that pressure softens fast, they were −5.9 and −4.4.", "Polar modes are taken at their transverse frequencies.", "A negative frequency is an imaginary one.", "Wavevectors q are in the reciprocal axes of the conventional cell.", "The values leave out spin–orbit coupling.", "The remaining notes are on the crystal's structure and ground state.", "The gap in r²SCAN+U may be too narrow, but a U on Mo or W can also open a gap in a crystal that is really a metal.", "r²SCAN+U can choose the wrong magnetic order, or give one to a crystal that really has none."], "caution": "Some of these results are doubtful; see the notes after them.", "values": {"highest_mode_slope_cm-1_per_GPa": 4.5, "highest_mode_gruneisen_parameter": 1.24, "least_gruneisen_parameter_of_modes_from_50_cm-1": -6.3, "modes": [{"frequency_cm-1": -49, "symmetry": "B1u", "allowed_in": "infrared", "gruneisen_parameter": null, "slope_cm-1_per_GPa": null, "kinetic_energy_and_motion": "Ta 46%, Mo 28%, O 26%"}, {"frequency_cm-1": 132, "symmetry": "B1g", "allowed_in": "Raman", "gruneisen_parameter": -6.3, "slope_cm-1_per_GPa": -3.7, "kinetic_energy_and_motion": "O 100%"}, {"frequency_cm-1": 242, "symmetry": "B2u", "allowed_in": "infrared", "gruneisen_parameter": 1.41, "slope_cm-1_per_GPa": 1.5, "kinetic_energy_and_motion": "Mo 38%, Ta 38%, O 23%"}, {"frequency_cm-1": 285, "symmetry": "B1u", "allowed_in": "infrared", "gruneisen_parameter": 2.15, "slope_cm-1_per_GPa": 2.7, "kinetic_energy_and_motion": "O 69%, Mo 31%; stretches Ta–O"}, {"frequency_cm-1": 287, "symmetry": "B3u", "allowed_in": "infrared", "gruneisen_parameter": 0.77, "slope_cm-1_per_GPa": 1.0, "kinetic_energy_and_motion": "Mo 67%, Ta 20%"}, {"frequency_cm-1": 299, "symmetry": "B2u", "allowed_in": "infrared", "gruneisen_parameter": 0.13, "slope_cm-1_per_GPa": 0.2, "kinetic_energy_and_motion": "O 67%, Mo 33%"}, {"frequency_cm-1": 305, "symmetry": "B3u", "allowed_in": "infrared", "gruneisen_parameter": 0.5, "slope_cm-1_per_GPa": 0.7, "kinetic_energy_and_motion": "O 73%, Ta 27%"}, {"frequency_cm-1": 395, "symmetry": "B1g", "allowed_in": "Raman", "gruneisen_parameter": -0.01, "slope_cm-1_per_GPa": 0.0, "kinetic_energy_and_motion": "O 100%"}, {"frequency_cm-1": 434, "symmetry": "B1u", "allowed_in": "infrared", "gruneisen_parameter": 1.58, "slope_cm-1_per_GPa": 3.1, "kinetic_energy_and_motion": "O 87%"}, {"frequency_cm-1": 450, "symmetry": "B2u", "allowed_in": "infrared", "gruneisen_parameter": 2.85, "slope_cm-1_per_GPa": 5.7, "kinetic_energy_and_motion": "O 91%; stretches Ta–O"}, {"frequency_cm-1": 476, "symmetry": "B2g", "allowed_in": "Raman", "gruneisen_parameter": 1.33, "slope_cm-1_per_GPa": 2.8, "kinetic_energy_and_motion": "O 100%"}, {"frequency_cm-1": 493, "symmetry": "B3g", "allowed_in": "Raman", "gruneisen_parameter": 1.51, "slope_cm-1_per_GPa": 3.3, "kinetic_energy_and_motion": "O 100%; stretches Ta–O"}, {"frequency_cm-1": 548, "symmetry": "B3u", "allowed_in": "infrared", "gruneisen_parameter": 2.01, "slope_cm-1_per_GPa": 4.9, "kinetic_energy_and_motion": "O 95%; stretches Ta–O"}, {"frequency_cm-1": 683, "symmetry": "Ag", "allowed_in": "Raman", "gruneisen_parameter": 1.75, "slope_cm-1_per_GPa": 5.4, "kinetic_energy_and_motion": "O 100%; stretches Ta–O"}, {"frequency_cm-1": 807, "symmetry": "Ag", "allowed_in": "Raman", "gruneisen_parameter": 1.24, "slope_cm-1_per_GPa": 4.5, "kinetic_energy_and_motion": "O 100%; stretches Ta–O"}], "bulk_modulus_GPa": 223, "percent_change_of_axes_for_1_percent_of_volume": {"a": 0.32, "b": 0.46, "c": 0.22}}, "structure": {"cell": {"a": 6.749, "b": 6.831, "c": 3.122}, "sites": [["Ta", "2a", 0, 0, 0], ["Mo", "2c", 0.5, 0, 0.5], ["O", "4g", 0.2895, 0, 0], ["O", "4j", 0, 0.1863, 0.5]], "relaxed_in": "r²SCAN+U (U = 2.7 eV on Mo)", "starting_structure": "a calculated one from the Alexandria database"}, "ground_state": {"method": "r²SCAN+U", "program": "dft", "energy_above_hull_meV_per_atom": 30, "magnetic_order": "antiferromagnetic"}, "notes_on_the_results": {"notes": ["The lowest frequency is too near zero to tell whether the crystal would distort, since for such a vibration a real one under 60 cm⁻¹ can't be told from an imaginary one.", "Its harmonic spectrum, by frozen waves, has a mode of 51i cm⁻¹ at the zone-boundary point q = (1, 0, 0), so the crystal may distort at 0 K, and all of this is for the undistorted structure.", "The remaining notes are on the crystal's structure and ground state.", "The crystal lies 30 meV per atom above another structure of this formula, one from our own calculations in space group P-42_1m.", "A U works against bonds between atoms of Mo or W, and favours moments in their place. In this crystal, atoms of Mo or W have moments, and their polyhedra share edges or faces. Not all such neighbours really bond. But if these do, their moments, their couplings and the gap may be false, and a form with shorter bonds may be more stable. An oxide may also seem much more stable than it is: of 36 with such moments, the U lowered the energy above the hull in 28, and by over 100 meV per atom in 11."]}, "run_times": {"this_property": ["r²SCAN+U relaxation in a fixed cell, 6 runs (12 atoms, 256 k-points, spin-polarised): from 10 s (1 step) to 24 s (4 steps) on 16 vCPUs (AMD EPYC), summing to 96 s.", "r²SCAN+U finite-difference Γ-point phonons with their ground state, 3 runs (12 atoms, 150 k-points, spin-polarised): 76 s to 2.2 min each on 16 vCPUs (AMD EPYC), summing to 5.5 min.", "Together these used 1.9 vCPU-hours."]}}